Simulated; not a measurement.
{"formula": "Cu2C5NH4SCl", "space_group": "Pc", "property": "surface energy and band edges", "of": {"face": "(1 0 1)", "terminations": ["2 H, with 2 C at 0.11 Å beneath it as cut", "Cl, with Cu at 0.60 Å beneath it as cut"]}, "method": {"name": "r²SCAN on a slab", "program": "dft"}, "notes": ["The slab's two sides differ, so its energy and stress are their means, and any pair of numbers is in the order of the terminations.", "The slab is bare and stoichiometric. A learned potential (PET-OMat) chose its cut.", "The remaining notes are on the crystal's structure and ground state.", "r²SCAN binds monovalent Cu in halides too weakly against divalent Cu and the metal, by 0.3 to 0.5 eV for each Cu atom in our tests against measurement. So it makes the real CuCl, CuBr and CuI unstable, and halides with less Cu too stable.", "r²SCAN puts Cu's and Ag's filled d levels too high, so such a compound's gap is typically 0.6 to 1.1 eV too narrow, and can close."], "caution": "Some of these results are doubtful; see the notes after them.", "values": {"mean_surface_energy_J_per_m2": null, "ionisation_energy_eV": null, "electron_affinity_eV": null}, "structure": {"cell": {"a": 3.882, "b": 7.864, "c": 11.383, "beta": 93.38}, "sites": [["N", "2a", 0, 0.2399, 0], ["H", "2a", 0.1807, 0.3729, 0.3918], ["H", "2a", 0.217, 0.3178, 0.8479], ["H", "2a", 0.7166, 0.4919, 0.2127], ["H", "2a", 0.7776, 0.1915, 0.1576], ["Cu", "2a", 0.0265, 0.0065, 0.468], ["Cu", "2a", 0.4407, 0.1248, 0.6734], ["C", "2a", 0.0864, 0.466, 0.4523], ["C", "2a", 0.1075, 0.3621, 0.9281], ["C", "2a", 0.83, 0.4592, 0.131], ["C", "2a", 0.8628, 0.2908, 0.1001], ["C", "2a", 0.9465, 0.4146, 0.5568], ["S", "2a", 0.9274, 0.199, 0.6001], ["Cl", "2a", 0.4499, 0.0492, 0.3305]], "relaxed_in": "r²SCAN", "starting_structure": "a measured one from the Crystallography Open Database", "slab": {"atoms": 140, "thickness_A": 18.0, "surface_cell": {"a": 7.86, "b": 12.24, "gamma": 90.0}}}, "ground_state": {"method": "r²SCAN", "program": "dft", "energy_above_hull_meV_per_atom": 238, "magnetic_order": "none"}, "notes_on_the_results": {"notes": ["As cut, the slab has an electric field inside, from a polar cut or from charge that passes between its sides, and it wasn't relaxed. Another termination of this face needn't have one. Such a field tilts a slab's levels, and makes its energy depend on its thickness. So its figures are unreliable, and none is given as a value.", "The cut breaks 2.1 Cu–Cl (2.68 Å) and 2.1 Cu–S (2.19 Å) bonds per nm², besides 1.0 Cu–Cu (2.91 Å) contacts, for the two new faces together."], "on_the_method": {"known_error": "None applies, since it gives no value."}}, "run_times": {"this_property": ["The learned potential PET-OMat, first guess at the structure, which DFT may not use (28 atoms): 10 s on 4 vCPUs (Intel Xeon).", "The learned potential PET-OMat, screening and relaxations of candidate slabs, 6 runs (at most 128 atoms): from 2.2 min (1 face) to 16 min (14 faces) on 16 vCPUs (AMD EPYC), summing to 34 min.", "r²SCAN single point, 20 runs: from 21 s (56 atoms, 3×3×3 k-mesh) to 11 min (140 atoms, 35 k-points, cell with vacuum) on 16 vCPUs, summing to 54 min.", "r²SCAN single point, 5 runs (28 atoms): from 23 s (42 k-points) to 38 s (48 k-points) on 4 vCPUs (Intel Xeon), summing to 2.4 min.", "r²SCAN relaxation in a fixed cell, 2 runs (10 k-points, cell with vacuum): 48 s (84 atoms, 14 steps) and 66 s (56 atoms, 10 steps) on 16 vCPUs.", "r²SCAN single point with band energies (84 atoms, 12 k-points, bands at 26 k-points, cell with vacuum): 62 s on 16 vCPUs (Intel Xeon).", "r²SCAN single point with band energies, 2 runs (28 atoms, bands at 1 k-point): 18 s (24 k-points) and 19 s (30 k-points) on 4 vCPUs (Intel Xeon).", "HSE06 single point with band energies (28 atoms, 24 k-points, bands at 4 k-points): 65 s on 16 vCPUs (Intel Xeon).", "HSE06 single point (56 atoms, 8 k-points, cell with vacuum): 3.0 min on 16 vCPUs (Intel Xeon).", "Together these used 26 vCPU-hours.", "These runs were for 9 cuts of its faces together."]}}